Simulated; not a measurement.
{"formula": "Mg4PtAu2", "space_group": "R-3m", "property": "orbital make-up of the electronic states", "method": {"name": "r²SCAN, with Löwdin's projections of the states", "program": "our DFT code", "known_error": "In our tests on 61 crystals, our DFT code and VASP agreed within 0.05 eV on a centre and 1 point on a share nine times in ten, but another choice of orbitals often changes a share by 10 to 60% of itself, and typically moves a centre by 0.1 eV, or by 0.3 for an early metal's d and 0.7 for a metal's p."}, "notes": ["Our DFT code projects the states on free atoms' orbitals, made orthogonal by Löwdin's method, and our own script averages over energy, so counts and shares are approximate.", "A shell's centre is the mean energy of the middle 80% of its filled states, over all its element's atoms, and its marks are the means around their 10% and 90% points. Its count includes its share of the bonds, so a formally empty shell has one too.", "Energies are from the Fermi level, and states are counted down to −12 eV. A shell may have gaps between its marks, so its centre is a mean and needn't be a level. Weight in a distant band can pull a mark far out, and the centre too.", "Densities of states are of both spins, and are converged to about 5%, except beside narrow peaks and in dips. Those at the Fermi level are averaged over about 0.1 eV, so beside a steep edge they take in its tail.", "These states are calculated without spin–orbit coupling, which would split Au 5d and Pt 5d."], "caution": "Some of these results are doubtful; see the notes after them.", "structure": {"cell": {"a": 4.51, "c": 22.046}, "sites": [["Mg", "6c", 0, 0, 0.1264], ["Mg", "6c", 0, 0, 0.3757], ["Pt", "3a", 0, 0, 0], ["Au", "6c", 0, 0, 0.2508]], "relaxed_in": "r²SCAN", "starting_structure": "a calculated one from the Alexandria database"}, "values": {"filled_shells": {"Pt 5d": {"electrons_per_atom": 9.5, "centre_eV": -3.14, "lower_mark_eV": -5.1, "upper_mark_eV": -2.1}, "Au 5d": {"electrons_per_atom": 9.8, "centre_eV": -5.16, "lower_mark_eV": -5.8, "upper_mark_eV": -4.1}}, "states_at_the_fermi_level_per_eV_per_atom": 0.3, "mean_states_per_eV_per_atom_in_ranges_from_the_fermi_level": {"−1.5 to 0 eV": 0.3, "−0.3 to 0 eV": 0.34, "0 to 0.3 eV": 0.25, "0 to 1.5 eV": 0.25}, "shares_at_the_fermi_level_percent": {"Pt 5d": 5, "Au 5d": 3, "the rest": 92}, "states_at_the_fermi_level_per_eV_per_atom_of_its_element": {"Pt 5d": 0.11, "Au 5d": 0.03}}, "ground_state": {"method": "r²SCAN", "program": "our DFT code", "energy_above_hull_meV_per_atom": 2, "magnetic_order": "none"}, "notes_on_the_results": {"notes": ["Within 1.5 eV of the Fermi level the density of states, per eV and atom and averaged over about 0.1 eV, is highest (0.35) at −0.35 eV. Within 1.5 eV of the Fermi level it is lowest (0.19) at −1.45 eV.", "The rest of the states lies in shells that aren't named, such as most elements' outer s, or in no orbital, as between the atoms. At the Fermi level it is so large that the named shells are a poor description. Most metals' empty p shells aren't projected on, so their neighbours' counts and shares take in part of that weight."]}, "run_times": {"this_property": ["Our DFT code, r²SCAN single point with density of states (7 atoms, 9×9×9 k-mesh, 17×17×17 k-mesh for the density of states): 16 s on 16 vCPUs (AMD EPYC)."]}}